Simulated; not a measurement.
{"formula": "Mn4Pd5Pt", "space_group": "C2/m", "property": "magnetic ground state among collinear orders", "method": {"name": "r²SCAN", "program": "dft", "known_error": "On metals of V to Ni other than oxides and halides in our tests, it told rightly whether a magnet has a net moment or is an antiferromagnet in 82 of 96, made strong magnets' net moments 14% too large on average, and gave moments to 13 of 22 that have no magnetic order. Its competing phases and elements may have used any of our builds. Put on one zero, their energies agreed within 0.13 meV per atom in nine of ten, but about one magnetic run in fifty ended in another state."}, "notes": ["The moments are spins alone, and a site's is that within a sphere whose radius is about 0.4 of its atom's shortest bond.", "A label such as Mn1 counts that element's sites, in the structure's order.", "The values with spin–orbit coupling rest on a further run, with no atom moved and the spins started along c. All the others leave it out.", "Plain r²SCAN's moments in the antiferromagnetic metals that we tested were about right where the measured ones are large, but 1 to 2 μB too high where those are about 2 μB or less. Plain r²SCAN also gives moments, small or large, to many metals that have no magnetic order.", "r²SCAN's large moments on Mn made several metals' volumes over 5% too large in our tests."], "caution": "Some of these results are doubtful; see the notes after them.", "values": {"magnetic_order": "antiferromagnetic", "kind_of_order_is_decided_in_this_method": true, "net_moment_μB_per_formula_unit": 0.0, "site_moments_μB": {"Mn1": [4.11, -4.11], "Mn2": [4.15, -4.15], "Pd1": [0.11, -0.11], "Pd3": [0.03, -0.03]}, "with_spin_orbit": {"sizes_of_spin_moments_μB": {"Mn": 4.12}}, "without_it_on_the_same_k_points": {"sizes_of_spin_moments_μB": {"Mn": 4.13}}, "list_of_orders": [{"order": "the ground state's order (spins opposed in all of the Mn1–Mn2 pairs at 2.88 Å, all of the Mn1–Mn1 pairs at 2.90 Å and none of the Mn2–Mn2 pairs at 3.73 Å)", "energy_meV_per_magnetic_atom": -137}, {"order": "spins opposed in all of the Mn1–Mn2 pairs at 2.88 Å, all of the Mn1–Mn1 pairs at 2.90 Å and all of the Mn2–Mn2 pairs at 3.73 Å", "energy_meV_per_magnetic_atom": -98}, {"order": "spins opposed in all of the Mn1–Mn2 pairs at 2.88 Å, none of the Mn1–Mn1 pairs at 2.90 Å and none of the Mn2–Mn2 pairs at 3.73 Å", "energy_meV_per_magnetic_atom": -56}, {"order": "parallel spins", "energy_meV_per_magnetic_atom": 0}]}, "structure": {"cell": {"a": 14.083, "b": 4.007, "c": 5.456, "beta": 105.62}, "sites": [["Mn", "4i", 0.1983, 0, 0.6071], ["Mn", "4i", 0.4056, 0, 0.186], ["Pd", "2a", 0, 0, 0], ["Pd", "4i", 0.2045, 0, 0.1103], ["Pd", "4i", 0.3937, 0, 0.6795], ["Pt", "2c", 0, 0, 0.5]], "relaxed_in": "r²SCAN", "starting_structure": "a calculated one from the Alexandria database"}, "ground_state": {"method": "r²SCAN", "program": "dft", "energy_above_hull_meV_per_atom": 13}, "notes_on_the_results": {"notes": ["By their coarse meshes of k-points, the list's energies can be several meV off.", "Spins are opposed in all of the Mn1–Mn2 pairs at 2.88 Å and in all of the Mn1–Mn1 pairs at 2.90 Å. The spins form alternating (010) layers, 2.0 Å apart.", "This is the lowest state found from 34 collinear starts. The list's distances and energies, per Mn, are from rougher runs with fewer k-points, on one structure close to the final one. With the two compared states relaxed and with the full k-points, this state lies 109 meV per Mn below parallel spins. The list leaves out further states, from −34 up."]}}